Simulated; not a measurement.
{"formula": "Y6BiAs4", "space_group": "Cmcm", "property": "orbital make-up of the electronic states", "method": {"name": "r²SCAN+rVV10, with Löwdin's projections of the states", "program": "our DFT code", "known_error": "In our tests on 61 crystals, our DFT code and VASP agreed within 0.05 eV on a centre and 1 point on a share nine times in ten, but another choice of orbitals often changes a share by 10 to 60% of itself, and typically moves a centre by 0.1 eV, or by 0.3 for an early metal's d and 0.7 for a metal's p."}, "notes": ["Our DFT code projects the states on free atoms' orbitals, made orthogonal by Löwdin's method, and our own script averages over energy, so counts and shares are approximate.", "A shell's centre is the mean energy of the middle 80% of its filled states, over all its element's atoms, and its marks are the means around their 10% and 90% points. Its count includes its share of the bonds, so a formally empty shell has one too.", "Energies are from the Fermi level, and states are counted down to −17 eV. A shell may have gaps between its marks, so its centre is a mean and needn't be a level. Weight in a distant band can pull a mark far out, and the centre too.", "Densities of states are of both spins, and are converged to about 5%, except beside narrow peaks and in dips. Those at the Fermi level are averaged over about 0.1 eV, so beside a steep edge they take in its tail.", "The rest of the states lies in shells that aren't named, such as most elements' outer s, or in no orbital, as between the atoms. Most metals' empty p shells aren't projected on, so their neighbours' counts and shares take in part of that weight.", "The d shell of Y is wide enough to take in part of the neighbours' states, so its weight in the filled states and at the Fermi level can be too high.", "These states are calculated without spin–orbit coupling, which would split Bi 6p."], "structure": {"cell": {"a": 4.15, "b": 13.471, "c": 20.799}, "sites": [["Y", "4a", 0, 0, 0], ["Y", "4c", 0, 0.1626, 0.25], ["Y", "8f", 0, 0.2723, 0.5815], ["Y", "8f", 0, 0.4617, 0.1611], ["Bi", "4c", 0, 0.8367, 0.25], ["As", "8f", 0, 0.0936, 0.1239], ["As", "8f", 0, 0.3633, 0.0428]], "relaxed_in": "r²SCAN+rVV10", "starting_structure": "a calculated one from the Alexandria database"}, "values": {"filled_shells": {"Y 4d": {"electrons_per_atom": 2.0, "centre_eV": null, "lower_mark_eV": null, "upper_mark_eV": -0.4}, "Bi 6s": {"electrons_per_atom": 1.6, "centre_eV": -11.23, "lower_mark_eV": -11.6, "upper_mark_eV": -10.7}, "Bi 6p": {"electrons_per_atom": 3.9, "centre_eV": -2.76, "lower_mark_eV": -4.1, "upper_mark_eV": -1.7}, "As 4s": {"electrons_per_atom": 1.5, "centre_eV": -11.07, "lower_mark_eV": -11.5, "upper_mark_eV": -10.6}, "As 4p": {"electrons_per_atom": 3.9, "centre_eV": -3.03, "lower_mark_eV": -4.3, "upper_mark_eV": -2.1}}, "states_at_the_fermi_level_per_eV_per_atom": 0.34, "mean_states_per_eV_per_atom_in_ranges_from_the_fermi_level": {"−1.5 to 0 eV": 0.21, "−0.3 to 0 eV": 0.34, "0 to 0.3 eV": 0.38, "0 to 1.5 eV": 0.5}, "shares_at_the_fermi_level_percent": {"Y 4d": 82, "As 4p": 6, "Bi 6p": 2, "the rest": 10}, "states_at_the_fermi_level_per_eV_per_atom_of_its_element": {"Y 4d": 0.51, "Bi 6s": 0.003, "Bi 6p": 0.062, "As 4s": 0.004, "As 4p": 0.057}}, "ground_state": {"method": "r²SCAN+rVV10", "program": "our DFT code", "energy_above_hull_meV_per_atom": 0, "magnetic_order": "none"}, "notes_on_the_results": {"notes": ["Part of Y 4d lies far down, among the s bands, which pull its lower mark down to −8.3 eV, and can pull its centre too, which comes out at −2.74 eV, so neither is given as a value.", "Within 1.5 eV of the Fermi level the density of states, per eV and atom and averaged over about 0.1 eV, is highest (0.73) at +1.15 eV. Within 1.5 eV of the Fermi level it is lowest (0.023) at −0.90 eV."]}, "run_times": {"this_property": ["Our DFT code, r²SCAN+rVV10 single point with density of states (22 atoms, 243 k-points, 1,156-point k-mesh for the density of states): 7.4 min on 16 vCPUs (Intel Xeon)."]}}